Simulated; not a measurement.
{"formula": "CrSbSe4", "space_group": "C2/m", "property": "a calculation that gave no result", "of": {"calculation": "small strains"}, "method": {"name": "small strains, for the crystal as relaxed in r²SCAN+rVV10", "program": "The DFT code for the ground state"}, "notes": ["The remaining notes are on the crystal's structure and ground state.", "Without a U, r²SCAN+rVV10 can turn an insulating sulfide or selenide with moments into a metal, as r²SCAN did GaV₄S₈ in our tests, though most such metals had no gap in HSE06 either.", "r²SCAN+rVV10 can give a metal moments that are too large, or that the real one lacks, and can choose the wrong order."], "caution": "The crystal's structure or ground state is in some doubt; see the notes after the results.", "structure": {"cell": {"a": 12.101, "b": 3.723, "c": 6.45, "beta": 99.22}, "sites": [["Cr", "2a", 0, 0, 0], ["Sb", "2d", 0, 0.5, 0.5], ["Se", "4i", 0.1285, 0, 0.3509], ["Se", "4i", 0.3808, 0, 0.1168]], "relaxed_in": "r²SCAN+rVV10", "starting_structure": "a calculated one from the Alexandria database"}, "ground_state": {"method": "r²SCAN+rVV10", "program": "dft", "energy_above_hull_meV_per_atom": 18, "magnetic_order": "antiferromagnetic", "kind_of_order_is_decided_in_this_method": false}, "notes_on_the_results": {"notes": ["A strained cell's calculation didn't finish.", "The remaining notes are on the crystal's structure and ground state.", "The magnetic order is undecided, since the lowest states are too close to rank with confidence."]}, "run_times": {"this_calculation": ["r²SCAN+rVV10 relaxation in a fixed cell for the elastic constants, out of memory (24 atoms, 12×12×12 k-mesh, spin-polarised): 1.9 min on 32 vCPUs (Intel Xeon)."]}}